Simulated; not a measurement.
{"formula": "V5S8", "space_group": "C2/m", "property": "Raman spectrum", "method": {"name": "harmonic modes at Γ, from force constants by displacements in r²SCAN", "program": "The DFT code, with our own scripts for the modes and their symmetries", "known_error": "In our tests on 11 magnets with a gap, ten of them with a U, half of 62 measured Raman lines were met within 1.2%, and nine in ten within 3.8%."}, "notes": ["The magnetic order has less symmetry than the atoms, and the modes are averaged over its domains, so any splitting that it causes is left out.", "Scattering by magnons is left out.", "The remaining notes are on the crystal's structure and ground state.", "r²SCAN can choose the wrong magnetic order, or give one to a crystal that really has none."], "caution": "The crystal's structure or ground state is in some doubt; see the notes after the results.", "values": {"lines_allowed_by_symmetry": 18, "strongest_line_cm-1": null, "strongest_line_percent_of_area": null, "strongest_line_efficiency_1e-9_per_cm_per_sr": null, "total_efficiency_1e-9_per_cm_per_sr": null, "lines": [{"frequency_cm-1": 140, "symmetry": "Bg", "kinetic_energy_and_motion": "V 52%, S 48%"}, {"frequency_cm-1": 148, "symmetry": "Ag", "kinetic_energy_and_motion": "V 57%, S 43%"}, {"frequency_cm-1": 154, "symmetry": "Bg", "kinetic_energy_and_motion": "V 76%, S 24%"}, {"frequency_cm-1": 189, "symmetry": "Ag", "kinetic_energy_and_motion": "V 64%, S 36%"}, {"frequency_cm-1": 204, "symmetry": "Bg", "kinetic_energy_and_motion": "V 70%, S 30%"}, {"frequency_cm-1": 225, "symmetry": "Ag", "kinetic_energy_and_motion": "S 62%, V 38%"}, {"frequency_cm-1": 253, "symmetry": "Bg", "kinetic_energy_and_motion": "S 77%, V 23%; stretches V–S"}, {"frequency_cm-1": 255, "symmetry": "Ag", "kinetic_energy_and_motion": "S 67%, V 33%"}, {"frequency_cm-1": 259, "symmetry": "Bg", "kinetic_energy_and_motion": "S 89%"}, {"frequency_cm-1": 273, "symmetry": "Ag", "kinetic_energy_and_motion": "S 85%"}, {"frequency_cm-1": 284, "symmetry": "Ag", "kinetic_energy_and_motion": "S 72%, V 28%; stretches V–S"}, {"frequency_cm-1": 289, "symmetry": "Bg", "kinetic_energy_and_motion": "S 96%"}, {"frequency_cm-1": 312, "symmetry": "Bg", "kinetic_energy_and_motion": "S 84%, V 16%; stretches V–S"}, {"frequency_cm-1": 323, "symmetry": "Ag", "kinetic_energy_and_motion": "S 92%"}, {"frequency_cm-1": 339, "symmetry": "Ag", "kinetic_energy_and_motion": "S 86%; stretches V–S"}, {"frequency_cm-1": 343, "symmetry": "Bg", "kinetic_energy_and_motion": "S 52%, V 48%; stretches V–S"}, {"frequency_cm-1": 351, "symmetry": "Ag", "kinetic_energy_and_motion": "S 95%; stretches V–S"}, {"frequency_cm-1": 407, "symmetry": "Ag", "kinetic_energy_and_motion": "S 62%, V 38%; stretches V–S"}], "optical_modes_by_where_symmetry_allows_them": {"Raman": "10Ag + 8Bg", "infrared": "7Au + 11Bu"}}, "structure": {"cell": {"a": 11.394, "b": 6.846, "c": 8.06, "beta": 134.03}, "sites": [["V", "2a", 0, 0, 0], ["V", "4h", 0, 0.2804, 0.5], ["V", "4i", 0.2776, 0, 0.0348], ["S", "4i", 0.0143, 0, 0.3187], ["S", "4i", 0.4437, 0, 0.6578], ["S", "8j", 0.2101, 0.2457, 0.1675]], "relaxed_in": "r²SCAN", "starting_structure": "a calculated one from the Materials Project"}, "ground_state": {"method": "r²SCAN", "program": "dft", "energy_above_hull_meV_per_atom": 0, "magnetic_order": "antiferromagnetic"}, "notes_on_the_results": {"notes": ["The lines' areas aren't calculated. The DFT code gives a magnet's only in a GGA, and in PBEsol without a U this one has no gap, or almost none.", "A separate calculation of its harmonic spectrum, by frozen waves, found no imaginary mode at its own wavevectors.", "The remaining notes are on the crystal's structure and ground state.", "Only estimates put some other structures of this formula higher, so one may still be lower. They rest partly on a stored DFT result in the DFT code's r²SCAN+rVV10, shifted by a fit to the scale of the DFT code's r²SCAN, and partly on a structure that a learned potential relaxed, and DFT didn't.", "In its magnetic order, a distortion strains the crystal by up to 0.9% and shifts atoms by up to 0.07 Å, which is averaged out in the structure that is given.", "Calculated moments can open a gap as narrow as this crystal's in one that is really a metal, as r²SCAN's do in TaSe₂, though a real gap may also be wider."]}, "run_times": {"this_property": ["r²SCAN finite-difference Γ-point phonons with their ground state (26 atoms, 100 k-points, spin-polarised): 1.8 h on 16 vCPUs (AMD EPYC).", "PBEsol single point (26 atoms, 24 k-points, spin-polarised): 6 s on 16 vCPUs (AMD EPYC).", "Together these used 29 vCPU-hours."]}}